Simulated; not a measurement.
{"formula": "AlTaO4", "space_group": "Pbcn", "property": "barrier to an ion's migration", "of": {"ion": "Al", "charge": 3, "mechanism": "vacancy", "path": "the easiest"}, "method": {"name": "HSE06 in a supercell, on paths from nudged elastic bands in the learned potential PET-MAD", "program": "The DFT code, with UPET 0.3.1 and ASE 3.30 for the paths", "known_error": "In our tests on 21 barriers of charged defects in insulators, nearly all of them vacancies, HSE06 missed the measured one by 0.16 eV on average and was too low in 17, where r²SCAN missed by 0.13 eV; none of those had a charge of over 2, for which supercells err more."}, "notes": ["The barrier is the least energy, above the lowest form of one isolated vacancy, at which the hops that were found join into an endless path. The energy to make the vacancy, its binding to other defects, and zero-point motion are left out.", "The potential's own values and the size corrections come from structures that the learned potential PET-MAD relaxed and DFT didn't. The potential was trained on r²SCAN, and has no notion of charge.", "Each energy has its own size correction, for the strain between the defect and its periodic copies, which the potential finds in a cell of 288 atoms. By a sum over point charges, the charge's interaction with its copies makes the barrier too high by about 0.9 eV divided by the static permittivity, which wasn't calculated.", "HSE06 samples the supercell's whole zone with one special k-point.", "Fixed settings of the search for hops, unless a run says otherwise: BFGS relaxes the defect's forms to 0.015 eV/Å or for 150 steps, whichever comes first. A band starts with 5 to 9 images between its ends, and has springs of 1 eV/Å² and the improved tangent. FIRE moves it to 0.3 eV/Å or for 25 steps, and then, with its top image climbing and looser limits for the others, to 0.04 eV/Å or for 80 steps. A band that passes a resting place is split there. A top image that hasn't settled is then moved on its own, by BFGS. A hop is given up if its ends relax to other places, if over 0.12 eV/Å is left on its top image, or if an atom jumps over 2.2 Å between images. In a larger cell BFGS relaxes each form and saddle to 0.01 eV/Å or for 110 steps, with a saddle kept from moving along its band. Any band still running 120 minutes into the search is stopped, and so is any relaxation at 180 minutes.", "Fixed settings of DFT's correction of a hop: it takes up to 10 quasi-Newton steps, which start from the potential's force constants and move no atom over 0.2 Å. They end once the next is predicted to change the energy by under 0.02 eV, or 0.06 after the last that is allowed, and that change is added. A saddle whose first forces reach 0.15 eV/Å (rms) is also tested by a step off it, if any step is left. HSE06 takes its own such steps after the semilocal functional's, from that one's geometry and force constants wherever it has settled the cell.", "The values leave out spin–orbit coupling.", "The remaining notes are on the crystal's structure and ground state.", "In a wide-gap oxide of Ti, V, Nb, Ta, Mo or W, the gap in r²SCAN is typically 0 to 15% below the measured edge of absorption, by our tests."], "caution": "Some of these results are doubtful; see the notes after them.", "structure": {"cell": {"a": 4.473, "b": 11.286, "c": 4.759}, "sites": [["Al", "4c", 0, 0.0651, 0.25], ["Ta", "4c", 0, 0.3319, 0.25], ["O", "8d", 0.2261, 0.1873, 0.081], ["O", "8d", 0.2329, 0.0573, 0.5771]], "relaxed_in": "r²SCAN", "starting_structure": "a measured one from the Crystallography Open Database"}, "values": {"barrier_eV": 1.73, "path_crosses_the_crystal": "along c", "hops_calculated_in_DFT": [{"between": "two Al sites", "length_Å": 2.8, "direction": "in the bc plane", "saddle_above_the_lowest_form_eV": 1.73}], "neighbours_of_the_moving_ion": {"at_the_limiting_saddle": "3 O at 1.67 to 1.76 Å", "nearest_other_atom_there": "O at 2.25 Å", "nearest_O_there_had_they_not_moved": "1.39 to 1.74 Å", "nearest_O_when_it_is_on_its_lattice_site": "6 at 1.88 to 1.92 Å"}, "size_correction_in_the_barrier_eV": 0.0, "by_the_learned_potential_alone": {"barrier_eV": 1.68, "energies_along_the_limiting_hop_without_size_correction_eV": [0.0, 0.24, 1.05, 1.55, 1.28, 1.68, 1.1, 0.25, 0.0], "limiting_hop_bows_by_Å": 0.7}}, "ground_state": {"method": "r²SCAN", "program": "dft", "energy_above_hull_meV_per_atom": 0, "magnetic_order": "none"}, "notes_on_the_results": {"notes": ["The supercell has 96 atoms and repeats every 9.5 Å, with the crystal's lattice held. The vacancy is made by removing Al³⁺, against a uniform background charge, so no polaron goes with it. A real vacancy may take a lower charge than that. The lattice is r²SCAN's, and HSE06's own could give another barrier. The potential has no notion of charge, so its own energies may be those of another charge.", "In the potential, and before any correction for the cell's size, the limiting hop has a resting place on the way, 0.40 eV below the saddle.", "For comparison, r²SCAN by the DFT code puts the limiting saddle 1.79 eV above the same form of the vacancy, with the same correction for the cell's size, where HSE06 has 1.73.", "On the vacancy as r²SCAN had relaxed it, HSE06 found forces of 0.17 eV/Å (rms), and took 2 steps, which moved atoms by up to 0.03 Å. On the saddle as r²SCAN had relaxed it, HSE06 found forces of 0.15 eV/Å (rms), and took 2 steps, which moved atoms by up to 0.03 Å.", "HSE06's barrier was sought only for the easiest path. In the semilocal functional, the easiest path takes 1.79 eV, and joining hops into one network in all three directions takes 5.12 eV, by a calculation that rests partly on structures which only the potential relaxed.", "In the supercell the potential has 1.68 eV for the saddle that limits its own easiest path, and on the same structures, with no atom moved, a second potential, PET-OMat, has 1.82 eV.", "The search follows a limited number of forms and hops, and can miss a lower path. Of 6 candidate hops, 4 were followed to a saddle."]}, "run_times": {"this_property": ["HSE06 single point, 8 runs: from 12 s (24 atoms, 18 k-points) to 50 s (95 atoms, 1 k-point, charged cell) on 16 vCPUs (AMD EPYC), summing to 5.6 min.", "r²SCAN single point, 12 runs: from 4 s (24 atoms, 18 k-points) to 53 s (95 atoms, 1 k-point, charged cell) on 4 vCPUs, summing to 6.4 min.", "The learned potential PET-MAD, relaxations and nudged elastic bands for a vacancy's hops (95 atoms, at least 4 paths, minima and saddles relaxed again with 287 atoms): 37 min on 16 vCPUs (AMD EPYC).", "The learned potential PET-MAD, finite-difference Hessian to precondition DFT's steps, 2 runs (95 atoms): 1.9 min each on 4 vCPUs (AMD EPYC).", "Together these used 12 vCPU-hours."]}}